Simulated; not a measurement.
{"material": "P2₁/m MoTe₂(001) on P2₁3 CoSi(111)", "family": "joints between two conductors", "design": {"substrate": "CoSi", "film": "MoTe2 P2_1/m", "fit": 1}, "method": "One abrupt interface between two stoichiometric slabs in vacuum, at 0 K, with the film strained to the substrate. Indices are on the axes of each space group's standard setting. Each crystal was relaxed beforehand in r²SCAN+rVV10 in VASP. The learned potential PET-MAD ranked its faces and endings, and with D3 chose the arrangement, and but for magnetic metals and some other magnets set the film's thinning and inner displacements and each slab's far face, which DFT holds as they are. r²SCAN+rVV10 in our DFT code (PAW, 480 eV, dipole correction) relaxed up to 6 Å on each side of the interface, and the same atoms of each slab alone, for up to three pairs of endings. The values are those of the pair with the highest work of separation less the cost of its two cuts, which is the potential's less what the bare slabs gain in DFT.", "check_against_measurements": {"summary": "The works were compared with published values for 30 pairs. The 6 pairs of solid elements, whose values rest on estimated surface energies, were 0.27 J/m² off (root mean square), but the 24 of a metal on a carbide, nitride or boride, mostly measured as liquid drops and then raised by 28% (the median by which the solid metals' calculated surface energies exceed their liquids' measured surface tensions), were 1.3 J/m² too high on average, and their differences hardly beat predicting none (1.15 against 1.26 J/m²). The work functions of 41 faces, nearly all of elements, were 0.31 eV off, and 0.11 eV too low on average. Works between other compounds, and the distance, are unchecked. About a fifth of the library was added after this comparison: most of its magnets, ordered alloys and semimetals, every crystal of over 24 atoms, and those with Pr, Nd or a noble gas.", "properties": {"work of separation": {"bar": "missed, with an error in a change of 1.18 J/m², against a bar of 0.45 and 1.44 for predicting no change", "least_change_taken_as_resolved": "1.45 J/m²"}, "contact potential": {"bar": "missed, with an error in a change of 0.41 eV, against a bar of 0.30 and 0.82 for predicting no change", "least_change_taken_as_resolved": "0.45 eV"}}}, "warnings": ["Nothing tests how far the two crystals would react in time, or whether this interface could be grown. Other faces, endings or oxygen contents can give very different values."], "caution": "Some of these results are doubtful; see the notes after them.", "substrate": {"formula": "CoSi", "space_group": "P2_13", "lattice_lengths_A": [4.376, 4.376, 4.376], "face": "(111)", "cells_in_the_ending": 1, "outer_planes_before_relaxing": "Co₃, Si₃ at 0.8 Å, CoSi at 1.6 Å, Co₃ at 2.5 Å", "on_the_relaxed_bare_face": "each element's outermost atom lies at a depth of 0.0 Å for Co and 0.4 Å for Si", "bare_work_function_eV": 4.93}, "film": {"formula": "MoTe2", "space_group": "P2_1/m", "lattice_lengths_A": [6.331, 3.497, 14.167], "face": "(001)", "cells_in_the_ending": 1, "outer_planes_before_relaxing": "Te, Te at 0.6 Å, Mo₂ at 2.1 Å", "on_the_relaxed_bare_face": "each element's outermost atom lies at a depth of 0.0 Å for Te and 1.9 Å for Mo", "note": "The lattice lengths are the unstrained crystal's, and the bare levels the strained film's.", "bare_work_function_eV": 4.85}, "fit": "3 cells of MoTe₂(001) on 2 of CoSi(111), with [100] along [10-1], in 66.3 Å² and 116 atoms; the film is strained by +2.2% and −2.2% in the plane and +0.2% along its normal", "values": {"work_of_separation_J_per_m2": 1.8, "shortest_distance_across_A": 2.35, "contact_potential_eV": -0.07}, "standard_errors": {}, "definitions": {"work_of_separation_J_per_m2": "The energy to part the interface into two relaxed slabs, with the film still strained.", "shortest_distance_across_A": "The shortest distance between an atom of the substrate and one of the film.", "contact_potential_eV": "The film's work function less the substrate's, on the bare faces that join."}, "search": ["the learned potential PET-MAD, with D3's dispersion, relaxed 128 placings of 4 pairs of endings, and has a work of separation of 2.11 J/m² for this one", "CoSi ends, before relaxing and in one cell of its face, in Co₃, Si₃ at 0.8 Å, CoSi at 1.6 Å, Co₃ at 2.5 Å", "MoTe₂ ends, before relaxing and in one cell of its face, in Te, Te at 0.6 Å, Mo₂ at 2.1 Å"], "other_endings": ["in the same DFT with MoTe₂ ending in another arrangement of the same planes, which ranks 0.00 J/m² behind: contact potential −0.07 eV and work of separation 1.80 J/m², with a bare work function of 4.85 eV for MoTe₂ and Te–Co nearest across (its joined cell's furthest atom, of Te, moved 0.23 Å)", "in the same DFT with CoSi ending in Si, Co₃ at 0.8 Å, Si₃ at 1.6 Å, CoSi at 2.4 Å and MoTe₂ ending in another arrangement of the same planes, which ranks 0.31 J/m² behind: contact potential −0.26 eV and work of separation 1.37 J/m², with a bare work function of 5.12 eV for CoSi, a bare work function of 4.85 eV for MoTe₂ and Te–Co nearest across (its joined cell's furthest atom, of Te, moved 0.35 Å)", "another pair of endings ties with the first, in this ranking or in the potential's alone, so its values could have come first"], "bonding": "shortest distance across 2.35 Å (Te–Co, the film's atom first); contacts within 1.17 times their covalent radii and 0.7 Å of both atoms' shortest: Te–Co 9.0 per nm² at 2.35–2.61 Å", "structure": {"cell_A": [[6.188, 0.0, 0.0], [0.0, 10.719, 0.0], [0.0, 0.0, 38.4]], "symbols": "Si Co Si Si Si Co Co Co Si Co Si Si Si Co Co Co Si Co Si Si Si Co Co Co Si Co Si Si Si Co Co Co Si Co Si Si Si Co Co Co Si Co Si Si Si Co Co Co Si Co Si Si Si Co Co Co Si Co Si Si Si Co Co Co Si Co Si Si Si Co Co Co Si Co Si Si Si Co Co Co Te Te Mo Mo Te Te Te Te Mo Mo Te Te Te Te Mo Mo Te Te Te Te Mo Mo Te Te Te Te Mo Mo Te Te Te Te Mo Mo Te Te", "substrate_atoms": 80, "positions_from_the_learned_potential_A": [[3.09, 1.79, 6.75], [0.0, 3.57, 7.22], [5.62, 1.49, 7.7], [2.09, 4.13, 7.7], [4.67, 5.1, 7.7], [3.78, 0.43, 8.5], [3.93, 3.06, 8.5], [1.58, 1.87, 8.5], [0.0, 3.57, 9.35], [0.0, 10.72, 9.57], [2.51, 3.24, 10.27], [2.13, 0.55, 10.27], [4.65, 1.57, 10.27], [0.65, 2.16, 11.04], [0.9, 4.84, 11.04], [4.64, 3.71, 11.04], [6.19, 0.0, 11.84], [3.09, 1.79, 12.08], [5.61, 5.02, 12.79], [5.22, 2.34, 12.79], [1.55, 3.35, 12.79], [3.75, 3.95, 13.53], [0.89, 1.27, 13.53], [4.64, 0.13, 13.53], [3.09, 1.79, 14.35], [0.0, 3.58, 14.58], [5.61, 1.46, 15.31], [2.13, 4.14, 15.31], [4.65, 5.13, 15.32], [3.76, 0.38, 16.0], [3.97, 3.07, 16.01], [1.54, 1.91, 16.04], [0.05, 3.58, 16.85], [3.09, 5.36, 17.1], [2.51, 3.3, 17.88], [2.06, 0.54, 17.9], [4.71, 1.53, 17.83], [0.72, 2.18, 18.52], [0.84, 4.89, 18.53], [4.65, 3.66, 18.38], [6.18, 7.15, 6.75], [3.1, 8.93, 7.22], [2.53, 6.85, 7.7], [5.18, 9.48, 7.7], [1.58, 10.46, 7.7], [0.69, 5.79, 8.5], [0.83, 8.42, 8.5], [4.67, 7.23, 8.5], [3.09, 8.93, 9.35], [3.1, 5.36, 9.57], [5.6, 8.6, 10.27], [5.22, 5.91, 10.27], [1.55, 6.93, 10.27], [3.75, 7.52, 11.04], [3.99, 10.2, 11.04], [1.55, 9.07, 11.04], [3.09, 5.36, 11.84], [0.0, 7.15, 12.08], [2.51, 10.38, 12.79], [2.13, 7.7, 12.79], [4.64, 8.71, 12.79], [0.65, 9.31, 13.53], [3.99, 6.63, 13.53], [1.54, 5.5, 13.54], [0.0, 7.14, 14.36], [3.09, 8.93, 14.57], [2.52, 6.81, 15.32], [5.21, 9.49, 15.32], [1.54, 10.49, 15.31], [0.67, 5.75, 16.05], [0.87, 8.42, 16.04], [4.64, 7.26, 16.02], [3.05, 8.93, 16.83], [0.01, 10.72, 17.09], [5.63, 8.65, 17.9], [5.17, 5.9, 17.89], [1.57, 6.88, 17.93], [3.79, 7.55, 18.41], [3.94, 10.24, 18.37], [1.53, 9.01, 18.52], [0.48, 0.02, 31.65], [3.6, 1.81, 31.08], [6.05, 1.81, 29.7], [2.09, 0.02, 29.49], [4.54, 0.03, 28.14], [1.48, 1.81, 27.54], [5.12, 1.78, 24.6], [2.03, 0.06, 24.16], [5.85, 0.03, 22.65], [3.45, 1.8, 22.48], [1.04, 1.85, 21.01], [4.14, 10.71, 20.66], [0.48, 7.17, 31.65], [3.6, 8.96, 31.08], [6.05, 8.96, 29.7], [2.09, 7.17, 29.49], [4.54, 7.17, 28.14], [1.48, 8.95, 27.54], [5.22, 8.95, 24.61], [2.05, 7.16, 24.1], [5.84, 7.17, 22.63], [3.47, 9.06, 22.59], [1.13, 8.98, 21.04], [4.04, 7.2, 20.74], [0.48, 3.6, 31.65], [3.6, 5.38, 31.08], [6.05, 5.39, 29.7], [2.09, 3.6, 29.49], [4.54, 3.6, 28.14], [1.48, 5.38, 27.54], [5.16, 5.4, 24.6], [2.03, 3.57, 24.14], [5.82, 3.57, 22.7], [3.46, 5.3, 22.53], [1.05, 5.31, 21.03], [4.17, 3.59, 20.66]], "relaxed_positions_A": [[3.09, 1.79, 6.75], [0.0, 3.57, 7.22], [5.62, 1.49, 7.7], [2.09, 4.13, 7.7], [4.67, 5.1, 7.7], [3.78, 0.43, 8.5], [3.93, 3.06, 8.5], [1.58, 1.87, 8.5], [0.0, 3.57, 9.35], [0.0, 10.72, 9.57], [2.51, 3.24, 10.27], [2.13, 0.55, 10.27], [4.65, 1.57, 10.27], [0.65, 2.16, 11.04], [0.9, 4.84, 11.04], [4.64, 3.71, 11.04], [6.19, 0.0, 11.84], [3.09, 1.79, 12.08], [5.61, 5.02, 12.79], [5.22, 2.34, 12.79], [1.55, 3.35, 12.79], [3.74, 3.94, 13.56], [0.91, 1.27, 13.56], [4.64, 0.15, 13.55], [3.08, 1.79, 14.37], [0.0, 3.58, 14.59], [5.61, 1.47, 15.31], [2.11, 4.13, 15.32], [4.66, 5.12, 15.32], [3.77, 0.38, 16.05], [3.96, 3.08, 16.06], [1.54, 1.91, 16.1], [0.05, 3.58, 16.87], [3.09, 5.36, 17.12], [2.5, 3.3, 17.91], [2.05, 0.54, 17.94], [4.71, 1.53, 17.86], [0.71, 2.19, 18.58], [0.83, 4.88, 18.57], [4.64, 3.66, 18.41], [6.18, 7.15, 6.75], [3.1, 8.93, 7.22], [2.53, 6.85, 7.7], [5.18, 9.48, 7.7], [1.58, 10.46, 7.7], [0.69, 5.79, 8.5], [0.83, 8.42, 8.5], [4.67, 7.23, 8.5], [3.09, 8.93, 9.35], [3.1, 5.36, 9.57], [5.6, 8.6, 10.27], [5.22, 5.91, 10.27], [1.55, 6.93, 10.27], [3.75, 7.52, 11.04], [3.99, 10.2, 11.04], [1.55, 9.07, 11.04], [3.09, 5.36, 11.84], [0.0, 7.15, 12.08], [2.51, 10.38, 12.79], [2.13, 7.7, 12.79], [4.64, 8.71, 12.79], [0.64, 9.3, 13.56], [4.0, 6.63, 13.56], [1.54, 5.51, 13.56], [0.01, 7.15, 14.38], [3.09, 8.93, 14.57], [2.52, 6.82, 15.33], [5.21, 9.48, 15.32], [1.55, 10.49, 15.32], [0.68, 5.75, 16.1], [0.87, 8.43, 16.09], [4.64, 7.25, 16.06], [3.05, 8.93, 16.84], [0.0, 10.72, 17.11], [5.64, 8.67, 17.93], [5.17, 5.89, 17.9], [1.58, 6.88, 17.97], [3.8, 7.56, 18.42], [3.94, 10.24, 18.41], [1.54, 9.01, 18.55], [0.89, 0.01, 31.79], [4.01, 1.8, 31.22], [6.46, 1.8, 29.84], [2.5, 0.01, 29.63], [4.95, 0.01, 28.28], [1.88, 1.79, 27.69], [5.13, 1.78, 24.71], [2.02, 0.03, 24.16], [5.79, 0.0, 22.77], [3.51, 1.8, 22.55], [1.07, 1.84, 21.12], [4.13, 10.68, 20.73], [0.89, 7.16, 31.79], [4.01, 8.94, 31.22], [6.46, 8.94, 29.84], [2.5, 7.16, 29.63], [4.95, 7.16, 28.28], [1.88, 8.94, 27.69], [5.22, 8.94, 24.72], [2.03, 7.14, 24.13], [5.79, 7.15, 22.75], [3.52, 8.97, 22.64], [1.15, 8.96, 21.13], [4.08, 7.19, 20.75], [0.89, 3.58, 31.79], [4.01, 5.37, 31.22], [6.46, 5.37, 29.84], [2.5, 3.58, 29.63], [4.95, 3.58, 28.28], [1.88, 5.36, 27.69], [5.16, 5.38, 24.71], [2.02, 3.57, 24.15], [5.77, 3.58, 22.81], [3.51, 5.32, 22.58], [1.08, 5.31, 21.13], [4.2, 3.58, 20.71]], "largest_force_eV_per_A": 0.07}, "notes_on_the_results": {"warnings": ["MoTe₂ has few states at its Fermi level, which its faces, strain or doping can therefore move, and it's calculated without spin–orbit coupling."]}, "run_times": ["structure search with the learned potential PET-MAD and D3 (116 atoms): 387 s on 16 vCPUs (AMD EPYC).", "r²SCAN+rVV10 relaxation of a slab in our DFT code, 7 runs (36 to 116 atoms): 63 to 557 s each on 16 vCPUs (AMD EPYC, Intel Xeon).", "r²SCAN+rVV10 single point of a slab in our DFT code, 3 runs (116 atoms): 438 to 466 s each on 60 vCPUs (Intel Xeon).", "r²SCAN+rVV10 single point of a slab in our DFT code, 4 runs (36 to 80 atoms): 88 to 305 s each on 16 vCPUs (AMD EPYC, Intel Xeon)."]}